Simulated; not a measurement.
{"formula": "CaRh2P2", "space_group": "P3_221", "property": "band gap under pressure", "method": {"name": "r²SCAN, from cells of slightly less and more volume with the shape and atoms relaxed, at 0 K", "program": "dft", "known_error": "In our tests of r²SCAN on nine mostly stiff crystals without moments, the gap's dE/d ln V was on average 1.0 eV from the measured one and its dE/dP 7 meV per GPa, though a soft crystal's error per GPa can be many times that."}, "caution": "Some of these results are doubtful; see the notes after them.", "structure": {"cell": {"a": 6.617, "c": 6.97}, "sites": [["Ca", "3a", 0.3965, 0, "2/3"], ["Rh", "3a", 0.8671, 0, "2/3"], ["Rh", "3b", 0.4781, 0, "1/6"], ["P", "6c", 0.1114, 0.7732, 0.0423]], "relaxed_in": "r²SCAN", "starting_structure": "a calculated one from the Open Quantum Materials Database"}, "values": {"gap_slope_with_pressure_meV_per_GPa": 10.5, "gap_slope_with_log_volume_eV": -1.37, "least_direct_gap_slope_with_log_volume_eV": -0.62, "hydrostatic_bulk_modulus_GPa": 130}, "ground_state": {"method": "r²SCAN", "program": "dft", "energy_above_hull_meV_per_atom": 0, "band_gap_eV": 0.17, "magnetic_order": "none"}, "notes_on_the_results": {"notes": ["With 1% less and more volume (steps of 0.01 in ln V), and the shape and atoms relaxed, the pressure changes by +1.33 and −1.27 GPa, which is a bulk modulus of 130 GPa. Each 1% of volume changes a by 0.35% and c by 0.29%.", "The r²SCAN gap changes by +14 meV when squeezed and by −13 meV when stretched, so dE/d ln V is −1.37 eV and dE/dP is 10.5 meV per GPa.", "The least direct gap changes by +6 meV when squeezed and by −6 meV when stretched, so its dE/d ln V is −0.62 eV and its dE/dP is 4.7 meV per GPa.", "A slope of under 1 eV in the volume is within the method's error, so even its sign is unsure.", "The remaining notes are on the crystal's structure and ground state.", "Learned potentials relaxed some other structures of this formula and put them higher, and DFT didn't calculate them, so one may still be lower.", "In r²SCAN, a gap as narrow as this crystal's is often half the real one, or less."]}, "run_times": {"this_property": ["r²SCAN relaxation in a fixed cell, 5 runs (15 atoms, 144 k-points): from 14 s (1 step) to 25 s (4 steps) on 16 vCPUs (Intel Xeon), summing to 96 s.", "r²SCAN single point with band energies, 3 runs (15 atoms, 5×5×5 k-mesh, bands at 76 k-points): 12 to 38 s each on 16 vCPUs, summing to 70 s.", "Together these used 44 vCPU-minutes."]}}